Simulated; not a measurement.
{"formula": "GdFe2", "space_group": "Fd-3m", "property": "relaxed structure and ground state", "method": {"name": "r²SCANh", "program": "dft", "in_general": "The crystal is relaxed with density functional theory in a plane-wave PAW code, using r²SCANh, a hybrid of r²SCAN with a tenth of exact exchange, with spin. DFT starts from a learned potential's guess (PET-MAD or PET-OMat) where that lies near the starting structure, and from the starting structure too where the guess goes far. A few collinear magnetic orders are tried wherever a moment survives, and the relaxation keeps the starting symmetry unless such an order lowers it. All this is at 0 K, for perfectly ordered crystals, without zero-point energy, spin–orbit coupling, a Hubbard U or long-range dispersion forces. Here r²SCAN relaxes each crystal first and searches its magnetic orders. r²SCANh then relaxes it again on a coarser k-mesh, and its energy is corrected to the usual mesh by the change that r²SCAN shows between the two. That leaves an error of about 2 meV per atom in an insulator, and up to 20 in a metal. Where both functionals give a crystal no moments and a gap of over 0.15 eV, and r²SCAN shows that the coarser mesh displaces its structure, that is corrected in the same way.", "caveats": ["In a magnetic alloy or element, r²SCANh has several states of the d orbitals, and one of lower symmetry may lie below this one. In our tests in HSE06 one did in four of eight such metals, by 0.04 to 0.21 eV per atom. Opposed spins can themselves lower the symmetry and reach such a state, so the difference between the two orders may be off by as much."]}, "notes": ["In a magnetic alloy or element, r²SCANh has several states of the d orbitals, and one of lower symmetry may lie below this one. In our tests in HSE06 one did in four of eight such metals, by 0.04 to 0.21 eV per atom. Opposed spins can themselves lower the symmetry and reach such a state, so the difference between the two orders may be off by as much.", "r²SCANh began from r²SCAN's result, and ran on a coarser k-mesh. Its energy is corrected to the usual mesh by the change that r²SCAN shows between the two, which in a metal leaves it uncertain by 5 to 20 meV per atom."], "values": {"volume_Å3_per_atom": 17.47, "density_g_per_cm3": 8.52, "formation_energy_eV_per_atom": 0.063, "band_gap_eV": 0.0, "magnetic_order": "ferrimagnetic", "net_spin_moment_μB_per_formula_unit": 3.24, "largest_atomic_spin_moment_μB": 7.76}, "structure": {"origin_choice": 2, "cell": {"a": 7.485}, "sites": [["Gd", "8a", 0.125, 0.125, 0.125], ["Fe", "16d", 0.5, 0.5, 0.5]], "relaxed_in": "r²SCANh", "starting_structure": "a calculated one from the Materials Project", "before_relaxation": {"space_group": "Fd-3m", "origin_choice": 2, "cell": {"a": 7.38}, "sites": [["Gd", "8a", 0.125, 0.125, 0.125], ["Fe", "16d", 0.5, 0.5, 0.5]]}}, "notes_on_the_results": {"notes": ["Relaxed GdFe₂: space group Fd-3m, 6 atoms in the primitive cell, 17.47 Å³ per atom, 8.52 g/cm³", "Neighbours: Gd has 12 Fe at 3.10 Å and 4 Gd at 3.24 Å. Fe has 6 Fe at 2.65 Å and 6 Gd at 3.10 Å [icosahedron].", "Formation energy: 0.063 eV per atom, from ferromagnetic hcp Gd (space group P6_3/mmc) and ferromagnetic bcc Fe (space group Im-3m).", "Magnetism: ferrimagnetic, with a net moment of 3.24 μB per formula unit (μ₀M = 0.720 T). Spins are parallel out to 2.65 Å, and opposed in all of the Fe–Gd pairs at 3.10 Å and in none of the Gd–Gd pairs at 3.24 Å. The moments within atomic spheres, whose radii are about 0.4 of each atom's shortest bond and so grow with it, are Gd 7.76, Fe −2.93 μB. r²SCAN searched the magnetic orders from 11 collinear starts, and its best with opposed spins was then relaxed in r²SCANh, as were parallel spins. In r²SCANh it lies 258 meV per Gd or Fe atom below them, give or take 20 on these k-meshes. In r²SCAN itself, the best order with opposed spins lies 206 meV per Gd or Fe atom below parallel spins.", "r²SCAN had relaxed the crystal to 16.77 Å³ per atom.", "Band gap (r²SCANh): none, so it is a metal."]}, "run_times": {"this_calculation": ["r²SCAN single point, 20 runs (spin-polarised): from 4 s (6 atoms, 5×5×5 k-mesh) to 26 s (12 atoms, 256 k-points, light settings) on 4 vCPUs (AMD EPYC), summing to 4.2 min.", "r²SCAN single point, 2 runs (12 atoms, 216 k-points, spin-polarised, light settings): 14 to 26 s each on 16 vCPUs (AMD EPYC).", "r²SCAN relaxation, 3 runs (6 atoms, spin-polarised, 5 steps): from 7 s (7×7×7 k-mesh) to 18 s (432 k-points) on 4 vCPUs (AMD EPYC), summing to 42 s.", "r²SCAN relaxation (12 atoms, 245 k-points, spin-polarised, 7 steps): 54 s on 16 vCPUs (AMD EPYC).", "r²SCANh single point, 4 runs (6 atoms, 5×5×5 k-mesh, spin-polarised): 68 s to 2.4 min each on 16 vCPUs, summing to 6.2 min.", "PBEsol+U single point, 4 runs (6 atoms, 3×3×3 k-mesh, spin-polarised): 3 to 4 s each on 4 vCPUs (AMD EPYC), summing to 15 s.", "PBEsol+U search for the lowest filling of the orbitals, 2 runs (6 atoms, 3×3×3 k-mesh, spin-polarised, light settings): 4 to 5 s each on 4 vCPUs (AMD EPYC).", "r²SCANh relaxation, 2 runs (6 atoms, 5×5×5 k-mesh, spin-polarised, 4 steps): 2.7 to 3.7 min each on 16 vCPUs (Intel Xeon).", "Together these used 4.2 vCPU-hours."]}}